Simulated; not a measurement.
{"formula": "GaN", "space_group": "P6_3mc", "property": "the optical frequencies, with the atoms that move in each", "method": {"name": "lattice dynamics at Γ, starting from the crystal as relaxed in PBE+D3", "program": "our DFT code", "run_in": "PBE+D3", "as_run": ["Our DFT code calculated the vibrations at Γ by perturbation theory in PBE+D3, for the relaxed crystal."], "in_general": "The harmonic frequencies at the zone centre of the primitive cell are calculated in the ground state's own method and magnetic order, for a metal or an insulator. They leave out the longitudinal shift, anharmonicity and the rest of the zone, so they can't show that a crystal is stable. Against 15 or more crystals' measurements, r²SCAN's and HSE06's highest frequency was typically 2 or 3% off, more if soft. Our DFT code gives the force constants, or VASP the forces on displaced atoms, from which our own scripts take them. The scripts impose the crystal's symmetry and the acoustic sum rule, and find the modes."}, "notes": ["Our DFT code calculated the vibrations at Γ by perturbation theory in PBE+D3, for the relaxed crystal."], "values": {"lowest_optical_vibration_at_Γ_in_cm⁻¹": 136, "highest_vibration_at_Γ_without_the_longitudinal_shift_in_cm⁻¹": 674}, "structure": {"cell": {"a": 3.196, "c": 5.208}, "sites": [["Ga", "2b", "1/3", "2/3", 0], ["N", "2b", "1/3", "2/3", 0.3767]], "relaxed_in": "PBE+D3", "starting_structure": "a calculated one from the Materials Project"}, "notes_on_the_results": {"notes": ["Optical vibrations at Γ in cm⁻¹, each with the element that has the largest share of its kinetic energy: 136 (×2, 88% Ga), 326 (100% Ga), 518 (83% N), 541 (×2, 83% N), 550 (×2, 88% N), 674 (100% N). In a polar crystal these are the transverse frequencies.", "Each element's frequency in cm⁻¹, if one of its atoms moved in every primitive cell, all in step, with the other atoms held, as a root mean square over sites and directions: Ga 243 and N 532. That leaves out the forces between an atom and its own copies, the nearest 3.2 Å away, so an atom that moved alone could be far faster. The root mean square of all the frequencies at Γ, with the three acoustic ones as zero, is 414 cm⁻¹."]}, "run_times": {"this_calculation": ["Our DFT code, PBE+D3 DFPT Γ-point phonons with their ground state (4 atoms, 405 k-points): 23 s on 4 vCPUs (Intel Xeon)."]}}